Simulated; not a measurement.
{"formula": "CuAlZrS4", "space_group": "Imma", "property": "infrared spectrum", "method": {"name": "r²SCAN, from the harmonic vibrations at Γ and the Born charges", "program": "dft", "known_error": "In our tests of r²SCAN on 200 measured infrared and Raman lines of 41 crystals, half of the frequencies were within 1.6% and nine in ten within 7%, soft ones worst, but no intensity was compared with a measurement."}, "notes": ["By symmetry, the optical modes are 5Ag + 2B1g + 4B2g + 4B3g, seen in Raman spectra alone; 8B1u + 6B2u + 6B3u, seen in infrared spectra alone; and 4Au, seen in neither.", "Only a few kinds of bond are examined in naming a mode's motion, so it may also stretch others.", "The lines are at their harmonic, transverse frequencies. Stability away from Γ wasn't calculated. Intensities are areas, averaged over directions and for a mole of the formula as it's written. A relative one has the largest as 100, and is null where symmetry forbids the line. Brackets give the direction of the field that is absorbed. Only the main shares of the kinetic energy are given.", "The remaining notes are on the crystal's structure and ground state.", "r²SCAN puts Cu's and Ag's filled d levels too high, so such a compound's gap is typically 0.6 to 1.1 eV too narrow, and can close."], "caution": "Some of these results are doubtful; see the notes after them.", "values": {"infrared_active_lines": 20, "strongest_line_cm-1": null}, "structure": {"cell": {"a": 7.148, "b": 7.246, "c": 10.286}, "sites": [["Cu", "4e", 0, 0.25, 0.633], ["Al", "4c", 0.25, 0.25, 0.25], ["Zr", "4a", 0, 0, 0], ["S", "8h", 0, 0.0229, 0.2498], ["S", "8i", 0.2497, 0.25, 0.4929]], "relaxed_in": "r²SCAN", "starting_structure": "a calculated one from the Alexandria database"}, "ground_state": {"method": "r²SCAN", "program": "dft", "energy_above_hull_meV_per_atom": 46, "magnetic_order": "none"}, "notes_on_the_results": {"notes": ["In r²SCAN the least direct gap is only 0.21 eV, under our limit of 0.3 eV, below which the response to a field may not be converged. So the spectrum's numbers are only as calculated, and none but the number of lines counts as a value.", "The second strongest line, at 182 cm⁻¹, is 81% as strong as the strongest, so a small error could make them change places.", "The Born charges, as means over directions and each element's atoms, are 0.80 for Cu, 3.05 for Al, 6.24 for Zr and −2.52 for S. A line's dipole needn't follow from the mean Born charges, since their principal values run from 2.09 to 4.49 for Al and from −3.60 to −1.83 for S.", "The highest longitudinal wave lies at 414 cm⁻¹."]}, "run_times": {"this_property": ["r²SCAN DFPT Γ-point phonons, permittivity and Born charges with their ground state (14 atoms, 144 k-points, 1,000-point k-mesh for the density and further k-points of its own for the field's response): 2.6 min on 16 vCPUs (Intel Xeon)."]}}